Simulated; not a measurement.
{"formula": "La3RuSn", "space_group": "Pm", "property": "Mössbauer parameters", "of": {"nucleus": "99Ru"}, "method": {"name": "r²SCAN", "program": "dft", "known_error": "In our tests its isomer shifts missed 11 measured ones by 0.06 mm/s on average, of a range of 1.9."}, "notes": ["The parameters are for atoms at rest. Velocities are for the γ ray of 89.4 keV. The coupling is eQVzz, for the excited level's tabulated quadrupole moment Q of +231 mb (Stone, IAEA, INDC(NDS)-0833, 2021). A site's number counts its element's sites in the structure's order.", "The hyperfine field rests on the calculated magnetic order, leaves out its orbital and dipolar parts, which can be as large, and isn't given as a value. In our tests on two oxides, with parallel spins, it was 0.9 and 2.9 times the measured one.", "The isomer shift is against Ru metal, from the density at the nucleus by a straight line that is fitted to the measured shifts of 11 sites. Four of those are complex ions, which we calculated in salts of our own choice. We haven't compared this nucleus's calculated couplings with measured ones.", "Spin–orbit coupling is left out, which can move the gradients at and beside Sn. In our tests it moved some heavy elements' by next to nothing, and Bi's in Bi₂Se₃ by over half.", "The gradients are those of the magnetic state, whose order, uneven filling of the orbitals or slight distortion can give a site a gradient or an asymmetry that the structure's symmetry forbids."], "caution": "The crystal's structure or ground state is in some doubt; see the notes after the results.", "structure": {"cell": {"a": 8.479, "b": 4.77, "c": 8.607, "beta": 118.33}, "sites": [["La", "1a", 0, 0, 0], ["La", "1a", 0.1701, 0, 0.5585], ["La", "1a", 0.5582, 0, 0.1509], ["La", "1b", 0.3272, 0.5, 0.3194], ["La", "1b", 0.5923, 0.5, 0.8354], ["La", "1b", 0.8239, 0.5, 0.5861], ["Ru", "1a", 0.4466, 0, 0.4274], ["Ru", "1a", 0.7223, 0, 0.7372], ["Sn", "1b", 0.2411, 0.5, 0.8894], ["Sn", "1b", 0.8992, 0.5, 0.2505]], "relaxed_in": "r²SCAN", "starting_structure": "a calculated one from the Open Quantum Materials Database"}, "values": {"sites": {"Ru1": {"isomer_shift_mm_per_s": -0.08, "quadrupole_coupling_mm_per_s": 1.11, "Vzz_1e21_V_per_m2": 14.4, "asymmetry": 0.3, "Vzz_axis": "along b", "contact_hyperfine_field_T": null}, "Ru2": {"isomer_shift_mm_per_s": 0.01, "quadrupole_coupling_mm_per_s": -0.83, "Vzz_1e21_V_per_m2": -10.8, "asymmetry": 0.58, "Vzz_axis": "at 86° to its shortest bond (to La)", "contact_hyperfine_field_T": null}}, "mean_isomer_shift_mm_per_s": -0.04}, "ground_state": {"method": "r²SCAN", "program": "dft", "energy_above_hull_meV_per_atom": 26, "magnetic_order": "ferromagnetic", "kind_of_order_is_decided_in_this_method": false}, "notes_on_the_results": {"notes": ["At Ru1 the calculation gives a contact hyperfine field of +1.9 T, counted as positive along the crystal's net spin moment.", "At Ru2 the calculation gives a contact hyperfine field of +0.1 T, counted as positive along the crystal's net spin moment.", "By Löwdin's projections, Ru1's d orbitals hold 7.46 electrons, and dxy + dx²−y² − (dxz + dyz)/2 − dz² is +0.03, with z along the axis of Vzz; Ru2's d orbitals hold 7.48 electrons, and dxy + dx²−y² − (dxz + dyz)/2 − dz² is −0.13, with z along the axis of Vzz. These counts move charge from anions to cations, so they compare only between sites with like neighbours, and to about 0.03 electron. A positive imbalance makes Vzz more positive, but uneven p orbitals, which aren't counted, often outweigh it.", "The remaining notes are on the crystal's structure and ground state.", "The crystal lies 26 meV per atom above another structure of this formula, one built by analogy with a form of La₃RhSn, in space group Pnma.", "The magnetic order is undecided, since a rougher run with opposed spins, which are slight within the atomic spheres, ended near or below parallel spins and wasn't followed up. DFT often gives a metal weak moments that the real one lacks, so this one's may not be real."]}, "run_times": {"this_property": ["r²SCAN single point with electric field gradients, 2 runs (10 atoms, spin-polarised): 2.9 min (672 k-points) and 6.5 min (1,296 k-points) on 16 vCPUs (AMD EPYC).", "r²SCAN single point (10 atoms, 288 k-points, spin-polarised): 1.7 min on 16 vCPUs (AMD EPYC).", "Together these used 3.0 vCPU-hours."]}}